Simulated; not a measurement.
{"formula": "Zn2SiO4", "space_group": "R-3", "property": "pair of antisites", "of": {"defect": "Si and Zn on each other's sites", "charge": 0}, "method": {"name": "r²SCAN supercell, relaxed in a fixed cell", "program": "dft", "known_error": "It wasn't checked against measurement; in seven tests a larger cell changed it by up to 0.34 eV, and may change it by more where the two atoms aren't neighbours or leave their sites."}, "notes": ["Two nearby atoms of unlike elements, from among Si and Zn, were exchanged in a supercell of 84 atoms that repeats every 10.2 Å, and all atoms were relaxed in the fixed cell.", "Only the neutral defect was calculated, though in a crystal with a gap a charged one may cost less.", "An element's sites are numbered in the order in which the structure lists them.", "The remaining notes are on the crystal's structure and ground state.", "The gap in r²SCAN is typically 20 to 30% too narrow, by our tests."], "values": {"energy_to_exchange_two_nearby_atoms_eV": 2.99}, "structure": {"cell": {"a": 13.942, "c": 9.289}, "sites": [["Zn", "18f", 0.0171, 0.2094, 0.0844], ["Zn", "18f", 0.0222, 0.2145, 0.4183], ["Si", "18f", 0.0155, 0.2114, 0.7504], ["O", "18f", 0.0036, 0.3219, 0.7488], ["O", "18f", 0.077, 0.2057, 0.8965], ["O", "18f", 0.082, 0.2079, 0.6068], ["O", "18f", 0.105, 0.2156, 0.25]], "relaxed_in": "r²SCAN", "starting_structure": "a measured one from the Crystallography Open Database"}, "ground_state": {"method": "r²SCAN", "program": "dft", "energy_above_hull_meV_per_atom": 0, "magnetic_order": "none"}, "notes_on_the_results": {"notes": ["The cheapest pair is Si–Zn1 (3.10 Å), whose exchange takes 2.99 eV.", "The mean distance to the atoms that were nearest to each site goes from 1.63 to 1.94 Å with Zn on Si's site (4 O, which end at 1.90 to 2.05 Å) and from 1.95 to 1.64 Å with Si on Zn1's site (4 O). The distances that shorten by 0.4 Å or more, to under 3.6 Å, are 1 O–Zn from 3.38 to 2.48 Å, 1 O–Zn from 3.67 to 3.14 Å, 1 O–Si from 3.81 to 3.36 Å, 4 O–O from 3.13 to 2.68 Å, 2 O–O from 3.27 to 2.69 Å and 1 O–O from 3.44 to 3.03 Å. One O atom moves by 0.6 Å.", "The crystal's gap in r²SCAN is 3.49 eV, and the swap leaves 8.0 electrons in it, about 0.7 eV above the valence band (from 0.4 to 1.0 eV in this cell). Further filled levels lie up to about 0.2 eV above the valence band.", "A learned potential (PET-OMat) gave DFT its first guesses, and found no other low minimum by pushing the atoms around this pair, leaving aside any in which it goes back. Also relaxed: Si–Zn1 (3.23 Å), 0.29 eV higher; Si–Zn1 (3.19 Å), 0.33 eV higher; Si–Zn2 (3.31 Å), 0.43 eV higher; Si–Zn2 (3.12 Å), 0.43 eV higher; Si–Zn2 (3.09 Å), 0.47 eV higher; Si–Zn2 (3.19 Å), 0.56 eV higher."]}, "run_times": {"this_property": ["The learned potential PET-OMat, relaxations of a supercell with an antisite pair (84 atoms, 7 defect positions): 1.8 min on 16 vCPUs (AMD EPYC).", "r²SCAN relaxation in a fixed cell, 9 runs (84 atoms, 9 k-points): from 38 s (6 steps) to 71 s (8 steps) on 16 vCPUs (AMD EPYC), summing to 7.5 min.", "r²SCAN single point, 18 runs: from 14 s (42 atoms, 54 k-points) to 76 s (84 atoms, 9 k-points, spin-polarised) on 16 vCPUs (AMD EPYC), summing to 17 min.", "r²SCAN single point (42 atoms, 18 k-points): 20 s on 4 vCPUs (AMD EPYC).", "Together these used 6.9 vCPU-hours.", "Its runs, timed or not, include those on the perfect crystal."]}}